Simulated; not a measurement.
{"formula": "Tl2UGeTe4", "space_group": "P2/m", "property": "effective masses", "method": {"name": "r²SCAN+rVV10 without spin–orbit coupling or phonons, as the bare bands' conductivity masses, averaged over each edge's carriers at 300 K", "program": "The DFT code and BoltzTraP2 26.3.1"}, "notes": ["A carrier's mass is the harmonic mean over directions.", "The distance to the next band is the least at one k-point, among the states within 0.1 eV of the edge.", "The moments are held in their order, which a real crystal may have lost at 300 K. Another order, even of nearly the same energy, can halve or double a heavy mass.", "Values are capped at 50 mₑ. A heavier mass is only rough, and the interpolation's noise can make it far too light.", "In reality an actinide's 5f bands are much changed by spin–orbit coupling and by correlation, which are left out, so the figures for any edge that is made of them are only a rough guide.", "The remaining notes are on the crystal's structure and ground state.", "A partly filled 5f shell has several states in r²SCAN, and a calculation can end in one that is up to 0.1 eV per atom above the lowest, with another gap and another ranking of the magnetic orders.", "The ground state's moments on uranium are the spins alone, without the orbital moments that spin–orbit coupling brings. The real moments on uranium, and their order, may be quite different, or they may vanish.", "The ground state leaves out spin–orbit coupling, which may narrow or close its gap.", "r²SCAN+rVV10 can choose the wrong magnetic order, or give one to a crystal that really has none."], "caution": "Some of these results are doubtful; see the notes after them.", "structure": {"cell": {"a": 7.641, "b": 4.429, "c": 8.266, "beta": 107.44}, "sites": [["Tl", "1a", 0, 0, 0], ["Tl", "1e", 0.5, 0.5, 0], ["U", "1f", 0, 0.5, 0.5], ["Ge", "1g", 0.5, 0, 0.5], ["Te", "2m", 0.2425, 0, 0.7134], ["Te", "2n", 0.2651, 0.5, 0.2928]], "relaxed_in": "r²SCAN+rVV10", "starting_structure": "a calculated one from the Alexandria database"}, "values": {"electron_mass_mₑ": 5.1, "electron_masses_by_direction_mₑ": {"along b": 3.1, "at 20° from c": 4.2, "at 20° from the normal to the bc plane": 33}, "electron_density_of_states_mass_mₑ": 4.2, "effective_density_of_conduction_states_at_300_K_per_cm3": 2.1e+20, "distance_to_the_next_conduction_band_of_its_spin_eV": 0.23, "hole_mass_mₑ": 1.2, "hole_masses_by_direction_mₑ": {"along b": 0.39, "at 4° from [101]": "over 50", "at 9° from [10−1]": "over 50"}, "hole_density_of_states_mass_mₑ": 3.9, "effective_density_of_valence_states_at_300_K_per_cm3": 1.9e+20, "distance_to_the_next_valence_band_of_its_spin_eV": 0.11}, "ground_state": {"method": "r²SCAN+rVV10", "program": "dft", "energy_above_hull_meV_per_atom": 40, "magnetic_order": "antiferromagnetic"}, "notes_on_the_results": {"notes": ["Holes: 0.39 mₑ along b, 100 at 4° from [101] and 320 at 9° from [10−1], with a harmonic mean of 1.15. Their density-of-states mass, with all bands and valleys, is 3.85 mₑ. At the edge's own wavevector, the next band of its spin lies 0.41 eV lower. Among the states within 0.1 eV of the edge, that vertical distance falls to about 0.11 eV.", "The gap of these bands, 0.39 eV, is well under HSE06's, 0.96, so their edges may be other states than the real ones, or have other shapes.", "The magnetic cell is twice as large as the crystal's primitive cell. That folds the bands, so the next band can be the same one, brought from another wavevector.", "The remaining notes are on the crystal's structure and ground state.", "In r²SCAN+rVV10, a gap as narrow as this crystal's is often half the real one, or less."], "on_the_method": {"known_error": "We have no test on magnets or on bands as narrow as its electrons', whose masses depend strongly on the functional, and whose real carriers often hop as small polarons."}}, "run_times": {"this_property": ["r²SCAN+rVV10 single point with band energies, 6 runs (16 atoms, 72 k-points, spin-polarised): from 42 s (bands at 33 k-points) to 3.8 min (bands at 320 k-points) on 16 vCPUs (Intel Xeon), summing to 13 min.", "BoltzTraP2, band interpolation and Boltzmann transport (16 atoms, 14 bands, 449 irreducible k-points): 5 s on 4 vCPUs (Intel Xeon).", "Together these used 3.6 vCPU-hours."]}}